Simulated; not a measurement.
{"material": "Immm V₃B₄(001) on Fddd TiGe₂(111)", "family": "joints between two conductors", "design": {"substrate": "TiGe2", "film": "V3B4", "fit": 1}, "method": "One abrupt interface between two stoichiometric slabs in vacuum, at 0 K, with the film strained to the substrate. Indices are on the axes of each space group's standard setting. Each crystal was relaxed beforehand in r²SCAN+rVV10 in VASP. The learned potential PET-MAD ranked its faces and endings, and with D3 chose the arrangement, and but for magnetic metals and some other magnets set the film's thinning and inner displacements and each slab's far face, which DFT holds as they are. r²SCAN+rVV10 in our DFT code (PAW, 480 eV, dipole correction) relaxed up to 6 Å on each side of the interface, and the same atoms of each slab alone, for up to three pairs of endings. The values are those of the pair with the highest work of separation less the cost of its two cuts, which is the potential's less what the bare slabs gain in DFT.", "check_against_measurements": {"summary": "The works were compared with published values for 30 pairs. The 6 pairs of solid elements, whose values rest on estimated surface energies, were 0.27 J/m² off (root mean square), but the 24 of a metal on a carbide, nitride or boride, mostly measured as liquid drops and then raised by 28% (the median by which the solid metals' calculated surface energies exceed their liquids' measured surface tensions), were 1.3 J/m² too high on average, and their differences hardly beat predicting none (1.15 against 1.26 J/m²). The work functions of 41 faces, nearly all of elements, were 0.31 eV off, and 0.11 eV too low on average. Works between other compounds, and the distance, are unchecked. About a fifth of the library was added after this comparison: most of its magnets, ordered alloys and semimetals, every crystal of over 24 atoms, and those with Pr, Nd or a noble gas.", "properties": {"work of separation": {"bar": "missed, with an error in a change of 1.18 J/m², against a bar of 0.45 and 1.44 for predicting no change", "least_change_taken_as_resolved": "1.45 J/m²"}, "contact potential": {"bar": "missed, with an error in a change of 0.41 eV, against a bar of 0.30 and 0.82 for predicting no change", "least_change_taken_as_resolved": "0.45 eV"}}}, "warnings": ["Nothing tests how far the two crystals would react in time, or whether this interface could be grown. Other faces, endings or oxygen contents can give very different values."], "caution": "Some of these results are doubtful; see the notes after them.", "substrate": {"formula": "TiGe2", "space_group": "Fddd", "lattice_lengths_A": [5.016, 8.589, 8.74], "face": "(111)", "cells_in_the_ending": 1, "outer_planes_before_relaxing": "Ge, Ge at 1.0 Å, Ti at 1.3 Å, Ti at 2.3 Å", "on_the_relaxed_bare_face": "each element's outermost atom lies at a depth of 0.0 Å for Ge and 1.1 Å for Ti", "bare_work_function_eV": 4.46}, "film": {"formula": "V3B4", "space_group": "Immm", "lattice_lengths_A": [2.967, 3.022, 13.148], "face": "(001)", "cells_in_the_ending": 1, "outer_planes_before_relaxing": "V, B at 0.7 Å, B at 1.6 Å, V at 2.5 Å", "on_the_relaxed_bare_face": "each element's outermost atom lies at a depth of 0.0 Å for V and 0.5 Å for B", "note": "The lattice lengths are the unstrained crystal's, and the bare levels the strained film's.", "bare_work_function_eV": 4.01}, "fit": "8 cells of V₃B₄(001) on 3 of TiGe₂(111), with [010] along [01-1], in 72.8 Å² and 166 atoms; the film is strained by +1.7% and −0.2% in the plane and −0.2% along its normal", "values": {"work_of_separation_J_per_m2": 3.65, "shortest_distance_across_A": 2.19, "contact_potential_eV": -0.44}, "standard_errors": {}, "definitions": {"work_of_separation_J_per_m2": "The energy to part the interface into two relaxed slabs, with the film still strained.", "shortest_distance_across_A": "The shortest distance between an atom of the substrate and one of the film.", "contact_potential_eV": "The film's work function less the substrate's, on the bare faces that join."}, "search": ["the learned potential PET-MAD, with D3's dispersion, relaxed 32 placings, and has a work of separation of 3.97 J/m² for this one", "TiGe₂ ends, before relaxing and in one cell of its face, in Ge, Ge at 1.0 Å, Ti at 1.3 Å, Ti at 2.3 Å", "V₃B₄ ends, before relaxing and in one cell of its face, in V, B at 0.7 Å, B at 1.6 Å, V at 2.5 Å"], "other_endings": [], "bonding": "shortest distance across 2.19 Å (B–Ge, the film's atom first); contacts within 1.17 times their covalent radii and 0.7 Å of both atoms' shortest: B–Ge 5.5 per nm² at 2.19–2.31 Å, V–Ge 31.6 per nm² at 2.44–3.07 Å, V–Ti 5.5 per nm² at 2.75–3.12 Å", "structure": {"cell_A": [[-3.708, 4.877, 0.0], [-11.211, -4.877, 0.0], [0.0, 0.0, 38.4]], "symbols": "Ge Ge Ti Ti Ge Ge Ge Ge Ti Ti Ge Ge Ge Ge Ti Ti Ge Ge Ge Ge Ti Ti Ge Ge Ge Ge Ti Ti Ge Ge Ge Ge Ti Ti Ge Ge Ge Ge Ti Ti Ge Ge Ge Ge Ti Ti Ge Ge Ge Ge Ti Ti Ge Ge V B B V B B V V B B V B B V V B B V B B V V B B V B B V V B B V B B V V B B V B B V V B B V B B V V B B V B B V V B B V B B V V B B V B B V V B B V B B V V B B V B B V V B B V B B V V B B V B B V V B B V B B V V B B V B B V", "substrate_atoms": 54, "positions_from_the_learned_potential_A": [[-8.65, 2.63, 7.39], [-7.21, 0.47, 8.03], [-6.1, 2.83, 8.45], [-4.84, -0.05, 9.34], [-8.56, 2.21, 9.84], [-2.4, -0.67, 10.64], [-6.08, 1.59, 10.99], [-4.89, -1.32, 12.0], [-8.6, 0.95, 12.29], [-6.11, 2.89, 13.22], [-6.22, 0.3, 13.56], [-8.75, 2.17, 14.56], [-3.7, -0.52, 14.83], [-6.28, 1.59, 15.75], [-4.98, 3.83, 16.03], [-8.7, 1.0, 17.05], [-4.16, -1.63, 18.06], [-6.03, 0.74, 18.22], [-3.68, 2.63, 7.39], [-2.24, 0.47, 8.03], [-12.34, -2.05, 8.45], [-14.79, -0.05, 9.34], [-3.59, 2.21, 9.84], [-12.34, -0.67, 10.64], [-12.32, -3.29, 10.99], [-3.62, 3.56, 12.0], [-3.63, 0.95, 12.29], [-12.38, -1.95, 13.26], [-1.18, 0.33, 13.6], [-3.69, 2.17, 14.53], [-13.65, -0.45, 15.14], [-1.3, 1.68, 15.82], [-11.06, -0.98, 16.16], [-3.78, 0.83, 16.9], [-3.46, 2.92, 18.15], [-1.52, 0.33, 18.19], [-9.91, -2.24, 7.39], [-12.19, 0.47, 8.03], [-7.37, -2.05, 8.45], [-9.82, -0.05, 9.34], [-9.83, -2.67, 9.84], [-7.37, -0.67, 10.64], [-11.05, 1.59, 10.99], [-9.86, -1.32, 12.0], [-9.87, -3.93, 12.29], [-7.41, -1.99, 13.25], [-11.21, 0.32, 13.67], [-9.93, -2.72, 14.61], [-8.64, -0.48, 14.94], [-11.18, 1.61, 16.03], [-6.18, -1.02, 16.21], [-10.21, -3.54, 17.26], [-8.44, -1.44, 17.92], [-12.37, -0.39, 18.27], [-1.72, 0.16, 31.01], [-5.67, 2.91, 30.51], [-4.51, 3.82, 29.54], [-2.89, -0.75, 28.64], [-4.51, 3.82, 27.81], [-5.68, 2.91, 26.88], [-4.07, -1.66, 26.22], [-3.82, 0.47, 24.57], [-4.07, -1.67, 23.92], [-2.9, -0.75, 22.99], [-4.51, 3.82, 22.13], [-2.9, -0.76, 21.25], [-4.09, -1.66, 20.35], [-5.68, 2.92, 19.67], [-3.58, 2.6, 31.01], [-3.82, 0.47, 30.51], [-2.65, 1.38, 29.54], [-4.75, 1.69, 28.64], [-2.65, 1.38, 27.81], [-3.82, 0.47, 26.88], [-5.92, 0.77, 26.22], [-5.68, 2.91, 24.57], [-5.92, 0.77, 23.92], [-4.75, 1.69, 22.99], [-2.65, 1.38, 22.14], [-4.75, 1.69, 21.25], [-5.92, 0.75, 20.4], [-3.8, 0.49, 19.66], [-5.92, 0.77, 31.01], [-6.16, -1.36, 30.51], [-4.99, -0.45, 29.54], [-7.09, -0.14, 28.64], [-4.99, -0.45, 27.81], [-6.16, -1.36, 26.88], [-8.26, -1.06, 26.22], [-8.01, 1.08, 24.57], [-8.26, -1.06, 23.93], [-7.09, -0.14, 23.0], [-5.0, -0.45, 22.12], [-7.09, -0.16, 21.27], [-8.27, -1.06, 20.39], [-6.23, -1.42, 19.68], [-4.06, -1.66, 31.01], [-8.01, 1.08, 30.51], [-6.85, 1.99, 29.54], [-8.94, 2.3, 28.64], [-6.85, 1.99, 27.81], [-8.02, 1.08, 26.88], [-10.11, 1.38, 26.22], [-6.16, -1.36, 24.57], [-10.11, 1.38, 23.93], [-8.94, 2.29, 22.99], [-6.85, 1.99, 22.12], [-8.96, 2.29, 21.25], [-10.12, 1.36, 20.34], [-8.03, 1.06, 19.68], [-8.26, -1.06, 31.01], [-8.5, -3.19, 30.51], [-7.33, -2.28, 29.54], [-9.43, -1.97, 28.64], [-7.33, -2.28, 27.81], [-8.5, -3.19, 26.88], [-10.6, -2.88, 26.22], [-10.35, -0.75, 24.57], [-10.6, -2.88, 23.93], [-9.43, -1.97, 23.0], [-7.33, -2.28, 22.15], [-9.44, -1.97, 21.27], [-10.59, -2.86, 20.36], [-8.51, -3.19, 19.75], [-10.11, 1.38, 31.01], [-10.35, -0.75, 30.51], [-9.18, 0.16, 29.54], [-11.28, 0.47, 28.64], [-9.19, 0.16, 27.81], [-10.35, -0.75, 26.88], [-12.45, -0.45, 26.22], [-8.5, -3.19, 24.57], [-12.45, -0.45, 23.93], [-11.27, 0.47, 23.0], [-9.18, 0.16, 22.14], [-11.25, 0.46, 21.28], [-12.42, -0.45, 20.43], [-10.33, -0.77, 19.65], [-10.6, -2.88, 31.01], [-14.55, -0.14, 30.51], [-9.67, -4.1, 29.54], [-11.77, -3.8, 28.64], [-9.67, -4.1, 27.81], [-14.55, -0.14, 26.88], [-1.73, 0.16, 26.22], [-12.69, -2.58, 24.57], [-1.73, 0.16, 23.92], [-11.76, -3.8, 23.0], [-9.66, -4.1, 22.15], [-11.76, -3.78, 21.29], [-1.72, 0.17, 20.4], [-14.5, -0.1, 19.76], [-12.45, -0.45, 31.01], [-12.69, -2.58, 30.51], [-11.52, -1.67, 29.54], [-13.62, -1.36, 28.64], [-11.52, -1.67, 27.81], [-12.69, -2.58, 26.88], [-3.58, 2.6, 26.22], [-14.55, -0.14, 24.57], [-3.58, 2.6, 23.93], [-13.62, -1.36, 23.01], [-11.51, -1.66, 22.15], [-13.61, -1.37, 21.29], [-3.57, 2.61, 20.39], [-12.67, -2.56, 19.73]], "relaxed_positions_A": [[-8.65, 2.63, 7.39], [-7.21, 0.47, 8.03], [-6.1, 2.83, 8.45], [-4.84, -0.05, 9.34], [-8.56, 2.21, 9.84], [-2.4, -0.67, 10.64], [-6.08, 1.59, 10.99], [-4.89, -1.32, 12.0], [-8.6, 0.95, 12.29], [-6.13, 2.91, 13.21], [-6.19, 0.32, 13.62], [-8.76, 2.21, 14.57], [-3.7, -0.47, 14.87], [-6.29, 1.67, 15.81], [-4.96, 3.87, 16.01], [-8.71, 1.02, 17.07], [-4.15, -1.62, 18.09], [-5.97, 0.71, 18.26], [-3.68, 2.63, 7.39], [-2.24, 0.47, 8.03], [-12.34, -2.05, 8.45], [-14.79, -0.05, 9.34], [-3.59, 2.21, 9.84], [-12.34, -0.67, 10.64], [-12.32, -3.29, 10.99], [-3.62, 3.56, 12.0], [-3.63, 0.95, 12.29], [-12.37, -1.94, 13.25], [-1.19, 0.35, 13.62], [-3.71, 2.19, 14.53], [-13.66, -0.4, 15.05], [-1.3, 1.73, 15.85], [-11.09, -0.97, 16.13], [-3.7, 0.91, 16.95], [-3.33, 3.13, 18.0], [-1.51, 0.26, 18.24], [-9.91, -2.24, 7.39], [-12.19, 0.47, 8.03], [-7.37, -2.05, 8.45], [-9.82, -0.05, 9.34], [-9.83, -2.67, 9.84], [-7.37, -0.67, 10.64], [-11.05, 1.59, 10.99], [-9.86, -1.32, 12.0], [-9.87, -3.93, 12.29], [-7.42, -1.97, 13.26], [-11.19, 0.34, 13.68], [-9.93, -2.68, 14.58], [-8.65, -0.45, 14.95], [-11.21, 1.64, 16.05], [-6.19, -0.99, 16.23], [-10.17, -3.61, 17.21], [-8.4, -1.43, 17.98], [-12.28, -0.36, 18.29], [-1.68, 0.14, 31.08], [-5.63, 2.88, 30.57], [-4.46, 3.8, 29.6], [-2.85, -0.77, 28.71], [-4.46, 3.8, 27.88], [-5.63, 2.88, 26.94], [-4.02, -1.69, 26.28], [-3.78, 0.45, 24.64], [-4.02, -1.69, 23.97], [-2.85, -0.78, 23.04], [-4.46, 3.8, 22.18], [-2.86, -0.79, 21.3], [-4.03, -1.69, 20.4], [-5.61, 2.88, 19.69], [-3.53, 2.58, 31.08], [-3.78, 0.44, 30.57], [-2.61, 1.36, 29.6], [-4.71, 1.66, 28.71], [-2.61, 1.36, 27.88], [-3.78, 0.45, 26.94], [-5.88, 0.75, 26.28], [-5.63, 2.88, 24.64], [-5.88, 0.75, 23.97], [-4.71, 1.66, 23.04], [-2.61, 1.36, 22.19], [-4.71, 1.67, 21.29], [-5.87, 0.72, 20.44], [-3.77, 0.44, 19.72], [-5.87, 0.75, 31.08], [-6.12, -1.38, 30.57], [-4.95, -0.47, 29.6], [-7.04, -0.17, 28.71], [-4.95, -0.47, 27.88], [-6.12, -1.38, 26.94], [-8.22, -1.08, 26.28], [-7.97, 1.06, 24.64], [-8.21, -1.08, 23.98], [-7.05, -0.16, 23.04], [-4.95, -0.47, 22.18], [-7.05, -0.17, 21.31], [-8.22, -1.08, 20.41], [-6.18, -1.43, 19.73], [-4.02, -1.69, 31.08], [-7.97, 1.05, 30.57], [-6.8, 1.97, 29.6], [-8.9, 2.27, 28.71], [-6.8, 1.97, 27.88], [-7.97, 1.06, 26.94], [-10.07, 1.36, 26.28], [-6.12, -1.38, 24.64], [-10.06, 1.36, 23.98], [-8.9, 2.27, 23.04], [-6.8, 1.97, 22.17], [-8.91, 2.27, 21.29], [-10.07, 1.34, 20.38], [-7.98, 1.05, 19.72], [-8.21, -1.08, 31.08], [-8.45, -3.21, 30.57], [-7.29, -2.3, 29.6], [-9.38, -1.99, 28.71], [-7.29, -2.3, 27.88], [-8.46, -3.21, 26.94], [-10.55, -2.91, 26.28], [-10.31, -0.77, 24.64], [-10.55, -2.91, 23.98], [-9.39, -1.99, 23.05], [-7.29, -2.3, 22.19], [-9.39, -1.98, 21.31], [-10.56, -2.87, 20.4], [-8.47, -3.22, 19.79], [-10.07, 1.36, 31.08], [-10.31, -0.78, 30.57], [-9.14, 0.14, 29.6], [-11.24, 0.44, 28.71], [-9.14, 0.14, 27.88], [-10.31, -0.77, 26.94], [-12.41, -0.47, 26.28], [-8.46, -3.21, 24.64], [-12.41, -0.47, 23.98], [-11.23, 0.44, 23.05], [-9.14, 0.14, 22.19], [-11.21, 0.44, 21.32], [-12.38, -0.47, 20.48], [-10.29, -0.78, 19.69], [-10.55, -2.91, 31.08], [-14.5, -0.17, 30.57], [-9.63, -4.13, 29.6], [-11.72, -3.82, 28.71], [-9.63, -4.13, 27.88], [-14.5, -0.16, 26.94], [-1.68, 0.14, 26.28], [-12.65, -2.6, 24.64], [-1.68, 0.14, 23.98], [-11.72, -3.82, 23.05], [-9.62, -4.12, 22.2], [-11.73, -3.79, 21.32], [-1.68, 0.15, 20.45], [-14.46, -0.11, 19.81], [-12.41, -0.47, 31.08], [-12.65, -2.6, 30.57], [-11.48, -1.69, 29.6], [-13.58, -1.38, 28.71], [-11.48, -1.69, 27.88], [-12.65, -2.6, 26.94], [-3.54, 2.58, 26.28], [-14.5, -0.16, 24.64], [-3.54, 2.58, 23.98], [-13.58, -1.39, 23.05], [-11.47, -1.69, 22.2], [-13.57, -1.4, 21.33], [-3.52, 2.58, 20.42], [-12.66, -2.58, 19.72]], "largest_force_eV_per_A": 0.045}, "notes_on_the_results": {"warnings": ["The joined cell has rearranged, moving an atom of Ge in TiGe₂ by 1.3 Å, and another search could end elsewhere."]}, "run_times": ["structure search with the learned potential PET-MAD and D3 (166 atoms): 267 s on 16 vCPUs (AMD EPYC).", "r²SCAN+rVV10 relaxation of a slab in our DFT code, 3 runs (54 to 166 atoms): 100 to 766 s each on 16 vCPUs (Intel Xeon).", "r²SCAN+rVV10 single point of a slab in our DFT code (166 atoms): 238 s on 60 vCPUs (Intel Xeon).", "r²SCAN+rVV10 single point of a slab in our DFT code, 2 runs (54 to 112 atoms): 80 to 149 s each on 16 vCPUs (Intel Xeon)."]}